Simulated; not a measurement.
{"formula": "BaNi2V2O8", "space_group": "R-3", "property": "dielectric response", "method": {"name": "PBEsol+U (U = 6.2 eV on Ni and 2.4 eV on V) perturbation theory, at 0 K, in its magnetic order", "program": "dft", "known_error": "In our tests of PBEsol on magnetic insulators, nearly all with a U, the electronic permittivity was typically 17% above the measured one (17 crystals, whose mean errors ran from 5 to 40%), and the static one typically 15% off, mostly too high, and at worst by about 43% (19, many measured at room temperature)."}, "notes": ["The indices and the reflectance, at normal incidence, hold well below the gap and above the vibrations, and the polarisability is by Clausius and Mossotti's relation. A single permittivity is a mean over directions, and the single index and the reflectance follow from the mean electronic permittivity. The principal indices are listed lowest first, and the birefringence is their spread.", "Tensors have x along a and y in the plane of a and b, and a Born tensor is that of the atom at its site's listed position, with a row for each direction of the field. An element's sites are numbered in the structure's order.", "The listed frequencies are harmonic, at Γ and transverse, with each degenerate set given once. Stability away from Γ wasn't calculated.", "The remaining notes are on the crystal's structure and ground state.", "In our tests on oxides of divalent Mn or Ni, the gap in r²SCAN with a U was mostly too narrow, by up to 1.8 eV.", "r²SCAN+U can choose the wrong magnetic order, or give one to a crystal that really has none."], "caution": "Some of these results are doubtful; see the notes after them.", "structure": {"cell": {"a": 5.021, "c": 22.643}, "sites": [["Ba", "3a", 0, 0, 0], ["Ni", "6c", 0, 0, 0.1694], ["V", "6c", 0, 0, 0.425], ["O", "6c", 0, 0, 0.3516], ["O", "18f", 0.0028, 0.3448, 0.781]], "relaxed_in": "r²SCAN+U (U = 2.4 eV on Ni and 1 eV on V)", "starting_structure": "a measured one from the Crystallography Open Database"}, "values": {"static_permittivity": 11.7, "electronic_permittivity": 4.53, "ionic_permittivity": 7.15, "refractive_index": 2.13, "principal_refractive_indices": [2.089, 2.15, 2.15], "birefringence": 0.061, "reflectance_below_the_gap": 0.13, "electronic_polarisability_Å3_per_formula_unit": 21.0, "static_permittivity_tensor": [[12.0, 0, 0], [0, 12.0, 0], [0, 0, 11.1]], "electronic_permittivity_tensor": [[4.62, 0, 0], [0, 4.62, 0], [0, 0, 4.36]], "born_charges_e": [{"site": "Ba", "mean": 2.86, "tensor": [[2.83, 0.1, 0], [-0.1, 2.83, 0], [0, 0, 2.91]]}, {"site": "Ni", "mean": 2.27, "tensor": [[2.4, 0, 0], [0, 2.4, 0], [0, 0, 2.03]]}, {"site": "V", "mean": 3.77, "tensor": [[3.82, -0.05, 0], [0.05, 3.82, 0], [0, 0, 3.67]]}, {"site": "O1", "mean": -1.71, "tensor": [[-1.05, 0, 0], [0, -1.05, 0], [0, 0, -3.03]]}, {"site": "O2", "mean": -1.92, "tensor": [[-3.2, -0.14, -0.96], [-0.14, -1.19, 0.07], [-0.8, 0.07, -1.37]]}], "infrared_active_frequencies_cm-1": [81, 90, 170, 233, 251, 371, 374, 405, 416, 728, 777, 882], "permittivity_that_each_adds": [2.19, 1.53, 0.6, 0.12, 0.8, 0.01, 0.25, 0.26, 0.01, 1.03, 0.2, 0.14], "other_optical_frequencies_cm-1": [155, 179, 191, 220, 261, 363, 370, 392, 413, 741, 823, 933], "highest_polar_longitudinal_frequency_cm-1": 945}, "ground_state": {"method": "r²SCAN+U", "program": "dft", "energy_above_hull_meV_per_atom": 0, "magnetic_order": "antiferromagnetic"}, "notes_on_the_results": {"notes": ["Perturbation theory here doesn't take r²SCAN+U with spin, so the crystal was relaxed again in PBEsol+U, with a U of 6.2 eV on Ni and 2.4 eV on V. These results are for that crystal, and the structure that is given is the one from which it began. The new cell is 1.5% smaller, and its gap on the k-mesh is 3.12 eV.", "Of the 7.15 that the ions add to the mean permittivity, 2.19 comes from the vibration at 81 cm⁻¹ (kinetic energy 71% Ba, 13% Ni and 10% O), 1.53 from that at 90 cm⁻¹ (70% Ba and 16% O) and 1.03 from that at 728 cm⁻¹ (65% O and 35% V). The polar vibrations' mean frequency, weighted by what each adds and taken over inverse squares, is 112 cm⁻¹.", "The lowest optical vibration's kinetic energy is 71% Ba, 13% Ni and 10% O, and the highest one's 70% O and 30% V.", "The structure's symmetry forbids piezoelectricity."]}, "run_times": {"this_property": ["PBEsol+U single point, 2 runs (13 atoms, spin-polarised): 42 s (64 k-points) and 2.6 min (256 k-points) on 4 vCPUs (Intel Xeon).", "PBEsol+U relaxation (13 atoms, 64 k-points, spin-polarised, 7 steps): 3.5 min on 4 vCPUs (Intel Xeon).", "PBEsol+U single point with band energies, 3 runs (13 atoms, 256 k-points, spin-polarised): from 15 s (bands at 69 k-points) to 25 s (bands at 30 k-points) on 16 vCPUs, summing to 63 s.", "PBEsol+U DFPT Γ-point phonons, permittivity and Born charges with their ground state (13 atoms, 64 k-points, 128-point k-mesh for the field's response in a reduced basis, spin-polarised): 6.2 min on 16 vCPUs (Intel Xeon).", "Together these used 2.4 vCPU-hours."]}}